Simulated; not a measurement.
{"property": "core-level binding energies and their shifts (XPS)", "surface": "bare β-Si₃N₄(10-10)", "species": "HCl (hydrogen chloride), after a reaction on the surface. It is split into Cl (bonded to the surface's Si) and H (bonded to the surface's N). Within the adsorbate 1 Cl–H bond opened.", "structure_from": "r²SCAN+rVV10 in our DFT code relaxed it, after a search with a learned potential. That search was for the whole adsorbate and met this product on the way, so other products may lie lower, and the barrier to it wasn't calculated. In that functional it lies at -4.26 eV from the clean slab and the free adsorbate.", "series": ["Core levels of the products of the adsorption of the hydrides of Si, P, S and Cl on bare β-Si₃N₄(10-10), changing the element", "Core levels of the products of the adsorption of the hydrogen halides on bare β-Si₃N₄(10-10), changing the halogen"], "slab": "The slab was cut from the bulk crystal, with six planes of Si. Its lowest layers are held at the bulk's places, and their cut bonds are capped with H. Its top was annealed with the learned potential PET-MAD-S 1.6, and r²SCAN+rVV10 then chose among several forms. Here its cell has 36 Si, 48 N, 13 H and Cl in all, on 1.32 nm², which makes 0.76 of the added species per nm². This is the cleaved face, on which half of the threefold Si atoms have sunk towards a fourth N. It has states in the gap.", "definition": "A binding energy is the energy that takes one electron out of that atom's core shell, with the other electrons relaxed and the nuclei held, as in the main line of an X-ray photoelectron spectrum (XPS). It counts from the clean face's vacuum level, with the substrate's own lines held where they are on the clean face, as spectra are aligned in practice. A measured spectrum counts from the sample's Fermi level, and so lies several eV lower, so it's the distances between the lines here, the substrate's included, that compare with one. A shift is this line less the other, so that a positive one is a higher binding energy. Its initial-state part is the change in the depth of the shell's Kohn–Sham level without a hole, and its final-state part is the rest, which is negative where the hole is better screened. Satellites, multiplets and vibrations are left out.", "method": "Plane-wave PAW DFT in VASP 6.6.1, in r²SCAN, HSE06 and PBEsol, all on that one structure, with a cutoff of 450 eV, real-space projectors, Gaussian smearing of 0.05 eV, the Γ point, and the Coulomb kernel cut off across the vacuum. The PAW files are Si_GW, N_GW, H and Cl_GW. Each energy is the difference of two self-consistent total energies, with and without the hole (ΔSCF). The hole is spherical and has no spin, and the rest of the core is frozen. The runs have no spin. The electron leaves the slab. Our own classical correction turns the thin slab, with a hole in every cell, into a thick solid with one hole. It treats the hole as a charge in a layered dielectric (after Komsa and Pasquarello, Phys. Rev. Lett. 110, 095505, 2013), whose permittivity is the slab's own answer to a field in r²SCAN. With a hole the bands' fillings are held, with few or no empty bands, so VASP's warnings of too few bands and of their order are expected. The energy is minimised until a step gains under 3 meV, or for at most 16 steps (twice, if those still gain over 30), in PBEsol from the ground state's orbitals, and then in each other functional from the last one's. That aims at the state which grows out of the ground state, though where the hole pulls an empty level down, electrons can drift into it. Charges are Bader's, from critic2, and count the hole's own. They're only a rough guide to a shift, since a hole makes its atom's basin swell, and the border between two atoms of one element moves easily. So a species' gain of Bader electrons overstates what the hole draws from the slab, most of all where its atom is bonded to the surface. A bond here is a distance within about 0.4 Å of the sum of two covalent radii.", "scale": "The calculation gives only differences, so each functional is made to match one measured line of each element, which no shift depends on: Cl 2p3/2 at 207.39 eV in HCl gas (as given by Beach, 1985); Si 2p3/2 at 107.1 eV in SiH4 gas (our estimate from the 107.3 eV that Ozaki et al., 2016 give for Si 2p, which we take for the doublet's centre); N 1s at 405.52 eV in NH3 gas (as given by Jana and Herbert, 2023).", "known_errors": "Our lab check was on OH, water and small molecules on oxides, half of them on TiO₂. r²SCAN missed 14 measured shifts between two lines of one element in one sample by 0.30 eV on average, or 11% of their mean size (HSE06 by 0.31 eV and PBEsol by 0.29 eV), and by 1.1 at most, and had the right sign in 14 of the 14 of 0.2 eV or more. It missed 4 distances between lines of unlike elements by 0.34 eV on average, or 0.16% (HSE06 by 0.26 eV and PBEsol by 0.53 eV), and by 0.5 at most. That met our own marks. It had no case like this one, with such a species on this sort of substrate, so these values' errors may be larger. On the molecules by which we chose the PAW files, r²SCAN's shifts differed on average from those of all-electron PySCF, whose whole core relaxes, by 0.09 eV for Cl (3%; 7 molecules; 0.03 eV in the final-state part alone), 0.18 eV for Si (7%; 6 molecules; 0.11 eV in the final-state part alone) and 0.04 eV for N (1%; 8 molecules; 0.02 eV in the final-state part alone). In tests on a few insulators and semiconductors, a line moved by 0.03 eV on average and 0.16 at most with the holes twice as far apart, at the same coverage (21 holes, in PBEsol); by 0.03 eV on average and 0.10 at most with a thicker slab (9 holes, in PBEsol); by 0.01 eV on average and 0.08 at most with a finer k-mesh (15 holes, in PBEsol); by 0.03 eV on average and 0.13 at most with a cutoff of 600 eV and exact projectors (9 holes, in r²SCAN). Between our thin slabs of one compound, the distance of the substrate's own lines from each other varies by up to about 0.4 eV (0.7 in SrTiO₃). No shift of a surface species from a free molecule was checked against measurements, and such a one also has the error of the face's vacuum level. The lines are for this coverage, and include the field of the species in the other cells. In three PBEsol tests outside metals, a quarter of the coverage moved a line by 0.14 to 0.37 eV, or 14 to 27% of the species' change to the vacuum level. A line also depends on its structure: bonds 0.02 Å shorter moved one molecule's Hf 4f by 0.22 eV.", "substrate": {"about": "Its own lines are of a hole on one atom near the clean slab's middle, which is only 2 Å under its outermost atoms, moved by their initial-state shifts to the mean of that element's atoms there.", "binding_energy_eV": {"Si 2p3/2": {"r²SCAN": 107.39, "HSE06": 107.44, "PBEsol": 107.27}, "N 1s": {"r²SCAN": 403.51, "HSE06": 403.59, "PBEsol": 403.66}}, "standard_deviation_of_those_atoms'_levels_in_r²SCAN_eV": {"Si": 0.34, "N": 0.62}, "electronic_permittivity_in_the_slab's_middle_in_r²SCAN": 4.0, "change_of_the_vacuum_level_from_the_clean_face's_in_r²SCAN_eV": -0.14}, "lines": [{"line": "Cl 2p3/2", "atom": "Cl1", "which_is": "Cl, bonded to Si of the surface", "atoms_like_it_with_itself": 1, "bond_lengths_ang": {"surface Si": [2.04]}, "height_over_the_clean_face's_outermost_heavy_atom_ang": 2.5, "binding_energy_eV": {"r²SCAN": 205.45, "HSE06": 205.45, "PBEsol": 205.43}, "shifts": [{"from": "free HCl's Cl bonded to H", "eV": {"r²SCAN": -1.94, "HSE06": -1.94, "PBEsol": -1.96}, "initial-state_part_in_r²SCAN_eV": 0.22, "final-state_part_in_r²SCAN_eV": -2.16}], "in_r²SCAN": {"bader_charge_without_and_with_the_hole_e": [-0.76, 0.03], "species'_gain_of_bader_electrons_with_the_hole": 0.21, "correction_for_the_hole's_images_already_included_eV": 2.25}}, {"line": "Si 2p3/2", "atom": "Si2", "which_is": "surface Si bonded to 3 N, and to Cl of the species", "atoms_like_it_with_itself": 1, "bond_lengths_ang": {"N": [1.69, 1.71, 1.75], "species Cl": [2.04]}, "height_over_the_clean_face's_outermost_heavy_atom_ang": 0.4, "binding_energy_eV": {"r²SCAN": 108.09, "HSE06": 108.16, "PBEsol": 107.94}, "shifts": [{"from": "the substrate's own line", "eV": {"r²SCAN": 0.7, "HSE06": 0.72, "PBEsol": 0.66}, "initial-state_part_in_r²SCAN_eV": 0.56, "final-state_part_in_r²SCAN_eV": 0.14}], "in_r²SCAN": {"bader_charge_without_and_with_the_hole_e": [3.06, 2.92], "correction_for_the_hole's_images_already_included_eV": 2.01}}, {"line": "N 1s", "atom": "N3", "which_is": "surface N bonded to H and 2 Si", "atoms_like_it_with_itself": 1, "bond_lengths_ang": {"H": [1.02], "Si": [1.69, 1.7]}, "height_over_the_clean_face's_outermost_heavy_atom_ang": 0.0, "binding_energy_eV": {"r²SCAN": 403.38, "HSE06": 403.43, "PBEsol": 403.49}, "shifts": [{"from": "the substrate's own line", "eV": {"r²SCAN": -0.13, "HSE06": -0.16, "PBEsol": -0.17}, "initial-state_part_in_r²SCAN_eV": -0.6, "final-state_part_in_r²SCAN_eV": 0.47}], "in_r²SCAN": {"bader_charge_without_and_with_the_hole_e": [-1.99, -1.57], "correction_for_the_hole's_images_already_included_eV": 1.89}}], "agreement_of_the_functionals": {"shifts_whose_sign_they_agree_on": 3, "shifts_whose_sign_they_disagree_on": 0, "their_mean_span": "0.04 eV, or 5% of the shifts' mean size"}, "clean_face's_top_atoms'_binding_energies_in_r²SCAN_eV": ["N bonded to 2 Si, 0.0 Å deep: 400.91", "Si bonded to 3 N, 0.1 Å deep: 108.28", "N bonded to 3 Si, 0.4 Å deep: 403.96", "Si bonded to 4 N, 0.7 Å deep: 106.92", "Si bonded to 4 N, 0.6 Å deep: 108.38", "N bonded to 4 Si, 1.9 Å deep: 404.13"], "structure": {"about": "In Å, with z along the outward normal. The atoms with lines are numbered, and the rest of the species and the slab's nearest atoms follow.", "cell_ang": [[11.558, 0.0, 0.0], [-1.572, 11.451, 0.0], [0.0, 0.0, 19.0]], "atoms": ["Cl1 0.00 0.00 0.00", "Si2 0.08 0.18 -2.03", "N3 3.61 1.97 -2.52", "H 4.07 1.45 -1.78", "Si 4.58 3.16 -3.22", "N -0.90 -0.95 -2.81", "Si 2.68 0.97 -3.54", "N -0.39 1.75 -2.52", "N 1.75 -0.10 -2.49", "N 4.44 2.98 -4.93", "N 6.24 2.82 -2.77", "N -5.83 0.11 -2.46", "N 1.49 3.84 -2.49", "N 1.55 1.82 -4.50", "N 3.64 -0.18 -4.46", "N 4.14 4.84 -2.97", "Si 2.32 -1.65 -2.68", "Si -1.93 2.21 -2.97", "Si -2.59 -0.71 -3.18", "Si -0.48 -2.61 -3.16", "Si 0.61 2.87 -3.44", "Si -6.60 -0.88 -3.50", "Si -4.81 1.15 -3.18", "Si 2.37 4.99 -3.20", "N -3.07 0.99 -2.93", "N 1.26 -2.88 -2.83"]}, "run_times": ["the ground state of a slab in VASP, in PBEsol and then r²SCAN and then HSE06, with its answer to a field (98 atoms): 613 s on 16 vCPUs (AMD EPYC).", "a core hole of a slab in VASP, in PBEsol and then r²SCAN and then HSE06, 3 runs (98 atoms): 325 to 491 s each on 16 vCPUs (AMD EPYC, Intel Xeon)."]}